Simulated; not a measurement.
{"formula": "YNiC2", "space_group": "Amm2", "property": "sound speeds, the Debye temperature, and rough estimates of the thermal conductivity", "method": {"name": "Christoffel's equation for sound, starting from the crystal as relaxed in r²SCAN+D4", "program": "dft", "run_in": "r²SCAN+D4", "by_quantity": ["Debye temperature, longitudinal speed of sound, transverse speed of sound: r²SCAN+D4, from the elastic constants"], "in_general": "The elastic constants, from strained cells in the ground state's own method, give the speeds and the Debye temperature. Cahill's model gives the conductivity of a glass, and Slack's formula a rough one for the crystal, with no scattering calculated and the anharmonicity guessed from Poisson's ratio. In our test on 51 measured crystals, with r²SCAN's elastic constants, Slack's was typically off by a factor of 2.6, either way. The ground state's own program gives the stresses. Our own scripts fit the elastic constants to them, and apply the published formulas."}, "structure": {"cell": {"a": 3.595, "b": 4.477, "c": 5.968}, "sites": [["Y", "2a", 0, 0, 0], ["Ni", "2b", 0.5, 0, 0.3905], ["C", "4e", 0.5, 0.1526, 0.7001]], "relaxed_in": "r²SCAN+D4", "starting_structure": "a calculated one from the Materials Project"}, "values": {"longitudinal_sound_speed_of_a_polycrystal_in_km/s": 7.25, "shear_sound_speed_of_a_polycrystal_in_km/s": 4.24, "Debye_mean_of_the_sound_speeds_in_km/s": 4.66, "highest_sound_speed_in_any_direction_in_km/s": 8.4, "lowest_sound_speed_in_any_direction_in_km/s": 3.85, "acoustic_impedance_of_a_polycrystal_in_MRayl": 43.0, "Debye_temperature_from_the_elastic_constants_in_K": 606, "least_lattice_thermal_conductivity_at_300_K_by_Cahill's_model_in_W/(m_K)": 1.32, "lattice_thermal_conductivity_at_300_K_by_Slack's_formula_in_W/(m_K)": null}, "notes_on_the_results": {"notes": ["Sound, from the elastic constants by the DFT code's r²SCAN+D4: in a polycrystal 7.25 km/s lengthwise and 4.24 in shear, from a bulk modulus of 170 GPa, a shear modulus of 107 GPa and a density of 5.93 g/cm³. Its acoustic impedance is 43.0 MRayl.", "The three waves' speeds in km/s are 6.17, 4.02 and 3.85 along a; 8.29, 4.90 and 3.85 along b; 7.63, 4.90 and 4.02 along c. Over all directions they range from 3.85 to 8.40.", "Debye temperature: 606 K, from a mean speed of 4.66 km/s, which is over the single crystal's directions and weights the slowest waves most.", "Cahill's model gives 1.32 W/(m K) at 300 K for the conductivity that its lattice would have as a glass, which is roughly the least that it could have.", "In r²SCAN+D4 it is a metal, whose electrons carry and scatter heat, so Slack's estimate is left out.", "A scan of these strained cells with the program dftd4 found no sharp step in D4."]}, "run_times": {"this_calculation": ["r²SCAN+D4 relaxation in a fixed cell for the elastic constants, 7 runs (4 atoms, 8,400 k-points): from 23 s (1 step) to 3.5 min (6 steps) on 16 vCPUs (AMD EPYC), summing to 14 min.", "dftd4, D4 dispersion coefficients under strain (4 atoms): 1 s on 4 vCPUs (Intel Xeon).", "Together these used 3.8 vCPU-hours."]}}